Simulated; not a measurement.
{"formula": "Y4AuSe2S", "space_group": "P2/m", "property": "orbital make-up of the electronic states", "method": {"name": "r²SCAN, with Löwdin's projections of the states", "program": "our DFT code", "known_error": "In our tests on 61 crystals, our DFT code and VASP agreed within 0.05 eV on a centre and 1 point on a share nine times in ten, but another choice of orbitals often changes a share by 10 to 60% of itself, and typically moves a centre by 0.1 eV, or by 0.3 for an early metal's d and 0.7 for a metal's p."}, "notes": ["Our DFT code projects the states on free atoms' orbitals, made orthogonal by Löwdin's method, and our own script averages over energy, so counts and shares are approximate.", "A shell's centre is the mean energy of the middle 80% of its filled states, over all its element's atoms, and its marks are the means around their 10% and 90% points. Its count includes its share of the bonds, so a formally empty shell has one too.", "Energies are from the Fermi level, and states are counted down to −12 eV, or −17 for Y 4d, Se 4p and S 3p. A shell may have gaps between its marks, so its centre is a mean and needn't be a level. Weight in a distant band can pull a mark far out, and the centre too.", "Densities of states are of both spins, and are converged to about 5%, except beside narrow peaks and in dips. Those at the Fermi level are averaged over about 0.1 eV, so beside a steep edge they take in its tail.", "The rest of the states lies in shells that aren't named, such as most elements' outer s, or in no orbital, as between the atoms. Most metals' empty p shells aren't projected on, so their neighbours' counts and shares take in part of that weight.", "The d shell of Y is wide enough to take in part of the neighbours' states, so its weight in the filled states and at the Fermi level can be too high.", "These states are calculated without spin–orbit coupling, which would split Au 5d and Se 4p."], "structure": {"cell": {"a": 7.128, "b": 3.986, "c": 7.139, "beta": 108.79}, "sites": [["Y", "2m", 0.2383, 0, 0.7441], ["Y", "2n", 0.2399, 0.5, 0.2474], ["Au", "1a", 0, 0, 0], ["Se", "1e", 0.5, 0.5, 0], ["Se", "1g", 0.5, 0, 0.5], ["S", "1f", 0, 0.5, 0.5]], "relaxed_in": "r²SCAN", "starting_structure": "a calculated one from the Alexandria database"}, "values": {"filled_shells": {"Y 4d": {"electrons_per_atom": 2.1, "centre_eV": -3.09, "lower_mark_eV": null, "upper_mark_eV": -0.3}, "Au 5d": {"electrons_per_atom": 9.5, "centre_eV": -5.4, "lower_mark_eV": -5.7, "upper_mark_eV": -4.7}, "Se 4p": {"electrons_per_atom": 4.6, "centre_eV": -4.69, "lower_mark_eV": -6.0, "upper_mark_eV": -3.8}, "S 3p": {"electrons_per_atom": 4.7, "centre_eV": -5.06, "lower_mark_eV": -6.1, "upper_mark_eV": -4.1}}, "states_at_the_fermi_level_per_eV_per_atom": 0.54, "mean_states_per_eV_per_atom_in_ranges_from_the_fermi_level": {"−1.5 to 0 eV": 0.42, "−0.3 to 0 eV": 0.55, "0 to 0.3 eV": 0.42, "0 to 1.5 eV": 0.47}, "shares_at_the_fermi_level_percent": {"Y 4d": 76, "Se 4p": 5, "Au 5d": 2, "S 3p": 1, "the rest": 16}, "states_at_the_fermi_level_per_eV_per_atom_of_its_element": {"Y 4d": 0.82, "Au 5d": 0.067, "Se 4p": 0.11, "S 3p": 0.057}}, "ground_state": {"method": "r²SCAN", "program": "our DFT code", "energy_above_hull_meV_per_atom": 30, "magnetic_order": "none"}, "notes_on_the_results": {"notes": ["Part of Y 4d lies far down, among the s bands, which pull its lower mark down to −8.7 eV, so that isn't given as a value.", "Within 1.5 eV of the Fermi level the density of states, per eV and atom and averaged over about 0.1 eV, is highest (0.75) at −0.65 eV. It stays above half of that from −0.93 to +0.18 eV. Unaveraged, it is under 0.002, as in a gap or a very light band, from about −3.32 to −1.42 eV."]}, "run_times": {"this_property": ["Our DFT code, r²SCAN single point with density of states (8 atoms, 324 k-points, 1,700-point k-mesh for the density of states): 36 s on 16 vCPUs (AMD EPYC)."]}}